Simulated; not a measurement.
{"formula": "HgCd3Te4", "space_group": "P-43m", "property": "band gap's change with temperature", "method": {"name": "the non-adiabatic theory of Allen, Heine and Cardona, with r²SCAN's electrons and harmonic phonons from displaced atoms in a supercell", "program": "VASP 6.6.1, with our DFT code for the Born charges and the electronic permittivity; UPET 0.3.1 for the learned potentials; phonopy 4.13.0 to test the phonons; and our own scripts for the force constants, the longest polar waves and Fröhlich's estimate", "known_error": "In our tests on tetrahedral group IV, III–V and II–VI semiconductors, 12 slopes near 300 K were typically 12% off measurement, mostly too gentle, and 15 zero-point shifts 40% off (most against the values in Miglio et al., arXiv:2011.12765), mostly too large in size, but other crystals may err far more: in LiH the method missed nearly all of the gap's measured fall from 0 to 300 K."}, "notes": ["Each shift, and each change of the cell, is from the static crystal, whose atoms are at rest. A band edge's shift is positive upward in energy. The edges' wave vectors are the ground state's, and a real or warm crystal may order its valleys otherwise. Excitons, spin–orbit coupling and the phonons' anharmonicity are left out.", "The phonons were calculated in one supercell, of 64 atoms and with one wave vector for its electrons, and interpolated to a mesh of 14×14×14, with a correction for longer polar waves.", "The interpolation has the atoms' dipoles but not their quadrupoles, which overstates the piezoelectric coupling to sound, and can steepen the gap's fall by a few hundredths of a meV/K.", "With Te and Hg, spin–orbit coupling can change an edge and its shift.", "The vibrations are calculated without rVV10, in the cell that was relaxed with it.", "The real gap of some compounds of Hg widens with warming. If this is such a crystal, even the slope's sign may be wrong. After our tests, and with our DFT code, this method gave PbTe +0.03 meV/K in all and −0.08 at a fixed lattice, against a measured +0.3 to +0.5 (quoted in arXiv:1809.02643).", "Fröhlich's binding, αħω, is what the field of the polar phonons alone would give a carrier at its band edge, and is only for comparison. Its mass is the square of the mean of √m over directions and over the edge's bands, a polar phonon's energy from the edge.", "The remaining notes are on the crystal's structure and ground state.", "The ground state's two gaps alone don't show whether spin–orbit coupling has inverted the bands.", "Without spin–orbit coupling, a narrow gap in r²SCAN+rVV10 of a compound of Sb, Te, Hg or Tl can be too wide as well as too narrow.", "With spin–orbit coupling a gap in r²SCAN+rVV10 is usually too narrow, unless the bands are inverted, so it needn't be nearer the real one than the gap without."], "caution": "Some of these results are doubtful; see the notes after them.", "values": {"slope_at_300_K_meV_per_K": null, "zero_point_shift_meV": null, "shift_at_300_K_meV": null, "change_from_0_to_300_K_meV": null, "band_gap_at_300_K_in_r²SCAN+rVV10_eV": null, "by_vibrations_at_a_fixed_lattice": {"slope_at_300_K_meV_per_K": -0.11, "zero_point_shift_meV": -27, "shift_at_300_K_meV": -52}, "valence_edge_at_a_fixed_lattice": {"at": "Γ", "slope_at_300_K_meV_per_K": 0.1, "zero_point_shift_meV": 17, "shift_at_300_K_meV": 39}, "conduction_edge_at_a_fixed_lattice": {"at": "Γ", "slope_at_300_K_meV_per_K": -0.02, "zero_point_shift_meV": -10, "shift_at_300_K_meV": -13}, "frohlich_coupling": {"hole": 0.83, "electron": 0.3}, "frohlich_binding_meV": {"hole": 12, "electron": 4}, "frohlich_mass_m_e": {"hole": 0.49, "electron": 0.062}, "mean_electronic_permittivity": 8.8, "mean_static_permittivity": 13.1, "mean_polar_phonon_meV": 15, "mean_phonon_meV": 12, "rms_displacement_along_one_axis_pm": {"Cd": {"0 K": 4.9, "300 K": 15.6}, "Te": {"0 K": 4.3, "300 K": 13.5}, "Hg": {"0 K": 4.7, "300 K": 18.2}}}, "structure": {"cell": {"a": 6.519}, "sites": [["Hg", "1a", 0, 0, 0], ["Cd", "3c", 0, 0.5, 0.5], ["Te", "4e", 0.2506, 0.2506, 0.2506]], "relaxed_in": "r²SCAN+rVV10", "starting_structure": "an ordered model of a disordered alloy, made by putting other elements into a structure from the Materials Project or the Crystallography Open Database and relaxing it with the learned potential PET-OMat"}, "ground_state": {"method": "r²SCAN+rVV10", "program": "our DFT code", "energy_above_hull_meV_per_atom": 4, "band_gap_eV": 0.71, "band_gap_with_spin_orbit_eV": 0.45, "magnetic_order": "none"}, "notes_on_the_results": {"notes": ["The thermal expansion is left out, since in the learned potential PET-OMAD, which relaxes the structure in place of DFT, some modes change so steeply with strain that the approximation fails by 300 K, as it does near a soft mode or in a very anharmonic crystal.", "Taken at face value it gives a mean linear coefficient of 3.2 × 10⁻⁶/K.", "Without the expansion there are no totals, and the values at a fixed lattice aren't those of a real crystal.", "Halving that mesh moves the shifts at 0 and 300 K by 12 and 4 meV, and the slope by 0.03 meV/K.", "Hg moves so far that anharmonicity, which is left out, probably matters at 300 K.", "In VASP's runs for the vibrations, the gap between the wave vectors of the ground state's edges is 0.73 eV before any shift."]}, "run_times": {"this_property": ["Our DFT code, r²SCAN single point (8 atoms, 128 k-points): 10 s on 4 vCPUs (AMD EPYC).", "Our DFT code, r²SCAN DFPT permittivity and Born charges with their ground state (8 atoms, 128 k-points, 128-point k-mesh for the density and further k-points of its own for the field's response): 41 s on 16 vCPUs (AMD EPYC).", "The learned potential PET-OMAD, relaxation, and quasi-harmonic phonons in supercells (8-atom unit cell): 50 s on 4 vCPUs (Intel Xeon)."]}}